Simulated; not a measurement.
{"formula": "Ti5AlSb2", "space_group": "I4/mcm", "property": "Bader charges", "method": {"name": "r²SCAN, with Bader's analysis of the density", "program": "our DFT code", "known_error": "In our tests on over 100 crystals, our DFT code's and VASP's mean charges of an element differed by 0.01 e in the median, and by about 0.3 e at most, in perchlorates, where our DFT code's match a calculation with all the electrons."}, "notes": ["Sites are numbered by element in the order of the structure's list, and are given only where an element's atoms differ by 0.05 e or more.", "A Bader charge is not an oxidation state: in a salt it's usually smaller, and in an alloy it also counts how the atoms share the space.", "Our own script averages the atoms' charges, and gives any maximum of the density on a bond between two like atoms of a non-metal or metalloid to those atoms.", "Electrons between the atoms, as in an electride, count as an atom's unless the density has a maximum there.", "The values leave out spin–orbit coupling."], "structure": {"cell": {"a": 10.457, "c": 5.208}, "sites": [["Ti", "4b", 0, 0.5, 0.25], ["Ti", "16k", 0.0758, 0.2182, 0], ["Al", "4a", 0, 0, 0.25], ["Sb", "8h", 0.1633, 0.6633, 0]], "relaxed_in": "r²SCAN", "starting_structure": "a calculated one from the Materials Cloud three-dimensional crystals database, as copied in the data set Massive Atomic Diversity"}, "values": {"mean_charges_e": {"Ti": 0.93, "Al": -1.24, "Sb": -1.71}, "charges_of_unlike_sites_e": {"Ti1": 0.84, "Ti2": 0.96}, "mean_basin_volumes_Å3": {"Ti": 13.0, "Al": 20.7, "Sb": 28.5}}, "ground_state": {"method": "r²SCAN", "program": "our DFT code", "energy_above_hull_meV_per_atom": 0, "magnetic_order": "none"}, "run_times": {"this_property": ["Our DFT code, r²SCAN single point with Bader charges (16 atoms, 320 k-points): 33 s on 4 vCPUs (AMD EPYC)."]}}